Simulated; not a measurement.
{"formula": "K3Y2BiO6", "space_group": "C2/m", "property": "relaxed structure and formation energy", "method": {"name": "r²SCAN", "program": "dft", "known_error": "On oxides and halides in our tests, it missed measured formation enthalpies by 0.07 eV per atom and volumes by 1% on average. Its competing phases and elements may have used any of our builds. Put on one zero, their energies agreed within 0.13 meV per atom in nine of ten, but about one magnetic run in fifty ended in another state."}, "notes": ["A learned potential took the relaxation's first steps, and DFT finished it. No distortion of lower symmetry was looked for, except any that an order of spins or orbitals brings, so the crystal may be unstable against one.", "The values with spin–orbit coupling rest on a further run, with no atom moved. All the others leave it out. In our tests on four compounds of Pb, formation energies lay 0.12 eV per atom below measured enthalpies on average without the coupling, and 0.03 below with it.", "The hull is built from a list of measured and predicted phases of these elements, in the same method. Most of those were relaxed by a learned potential and then loosely by DFT, which in a few left the potential's cell as it was.", "In our tests the cohesive energies of 22 transition metals missed by 0.4 eV per atom on average, and a compound carries its elements' errors in proportion.", "Without spin–orbit coupling, which lowers free atoms of Tl, Pb, Bi and Po, the cohesive energy is too high.", "A label such as K1 counts that element's sites, in the structure's order.", "The formation energy is relative to bcc K, hcp Y (ferromagnetic in r²SCAN, unlike the real metal; the moments lower that metal by about 40 meV per Y atom), rhombohedral Bi and O₂ molecules.", "Our list of phases has no other structure of this formula, so none was compared.", "With spin–orbit coupling a gap in r²SCAN is usually too narrow, so it needn't be nearer the real one than the gap without."], "values": {"formation_energy_eV_per_atom": -2.484, "energy_above_hull_meV_per_atom": 25, "cohesive_energy_eV_per_atom": 4.99, "band_gap_eV": 3.61, "gap_is_direct": false, "least_direct_gap_eV": 3.63, "density_g_per_cm3": 5.05, "volume_Å3_per_atom": 16.44, "magnetic_order": "none", "formation_energy_with_spin_orbit_eV_per_atom": -2.445, "band_gap_with_spin_orbit_eV": 3.19, "least_direct_gap_with_spin_orbit_eV": 3.21, "dimensions_of_bonding": 3, "is_polar": false, "nearest_neighbours_Å": {"Y–O": 2.31, "Bi–O": 2.42, "K–O": 2.72}, "neighbours": {"K1": "6 O (2 at 2.72 and 4 at 2.81 Å) [KO₆ octahedron, angles 76 to 104°]", "K2": "6 O (2 at 2.73, 2 at 2.80 and 2 at 2.82 Å) [KO₆ octahedron, angles 76 to 104°]", "Y": "6 O at 2.31 Å [YO₆ octahedron, angles 81 to 96°]", "Bi": "6 O at 2.42 Å [BiO₆ octahedron, angles 82 to 98°]", "O1": "2 Y at 2.31 Å, 1 Bi at 2.42 Å and 3 K (1 at 2.72 and 2 at 2.80 Å)", "O2": "2 Y at 2.31 Å, 1 Bi at 2.42 Å and 3 K (1 at 2.73, 1 at 2.81 and 1 at 2.82 Å)"}, "shortest_distances_of_other_pairs_Å": {"K–K": 3.45, "Y–Bi": 3.5, "Y–Y": 3.5, "K–Bi": 3.69, "K–Y": 3.7}, "lowest_mixture_of_other_formulas": [{"formula": "KYO2", "space_group": "R-3m", "share_of_atoms": 0.667, "formation_energy_eV_per_atom": -3.015, "structure_is_from": "the Materials Project"}, {"formula": "KBiO2", "space_group": "C2/c", "share_of_atoms": 0.333, "formation_energy_eV_per_atom": -1.496, "structure_is_from": "the Materials Project"}], "energy_above_that_mixture_meV_per_atom": 25}, "structure": {"cell": {"a": 6.061, "b": 10.497, "c": 6.522, "beta": 108.06}, "sites": [["K", "2a", 0, 0, 0], ["K", "4g", 0, 0.3356, 0], ["Y", "4h", 0, 0.1668, 0.5], ["Bi", "2d", 0, 0.5, 0.5], ["O", "4i", 0.2163, 0, 0.6912], ["O", "8j", 0.2376, 0.3262, 0.6915]], "relaxed_in": "r²SCAN", "before_relaxation": {"source": "a calculated one from the Alexandria database", "space_group": "C2/m", "cell": {"a": 6.118, "b": 10.597, "c": 6.601, "beta": 108.01}, "sites": [["K", "2a", 0, 0, 0], ["K", "4g", 0, 0.3353, 0], ["Y", "4h", 0, 0.1668, 0.5], ["Bi", "2d", 0, 0.5, 0.5], ["O", "4i", 0.2165, 0, 0.6911], ["O", "8j", 0.2374, 0.3264, 0.6912]]}}, "notes_on_the_results": {"notes": ["Through its 6 O, Y shares edges with 3 Y and 3 Bi. Through its 6 O, Bi shares edges with 6 Y. That count leaves out K.", "No moments survive from a start with parallel spins.", "The band gap is indirect, from a point near k = (0.02, 0.42, −0.48) to the zone-boundary point k = (0, 0, 0.5). At their nearest, the two edges' k-points lie 0.25 Å⁻¹ apart. The least direct gap lies at a point near k = (0, 0.38, 0.5). Here k is in the reciprocal axes of the conventional cell.", "Without spin–orbit coupling, a wide gap in r²SCAN of an oxide of Bi is typically within about 10% of the measured edge of absorption."]}, "run_times": {"relaxation_and_ground_state": ["The learned potential PET-MAD, first guess at the structure, which DFT may not use (12 atoms): 11 s on 4 vCPUs (Intel Xeon).", "r²SCAN single point, 3 runs (12 atoms): from 12 s (32 k-points) to 22 s (48 k-points, spin-polarised) on 4 vCPUs (Intel Xeon), summing to 54 s.", "r²SCAN relaxation (12 atoms, 48 k-points, 5 steps): 21 s on 4 vCPUs (Intel Xeon).", "r²SCAN single point with band energies (12 atoms, 48 k-points, bands at 86 k-points): 12 s on 16 vCPUs (Intel Xeon).", "r²SCAN single point with band energies, 2 runs (12 atoms, 48 k-points): 14 s (bands at 8 k-points) and 22 s (bands at 14 k-points) on 4 vCPUs (Intel Xeon).", "r²SCAN+SOC single point with band energies, 2 runs (12 atoms, 32 k-points): 13 s (bands at 14 k-points) and 19 s (with a search for the band edges over many further k-points) on 16 vCPUs (Intel Xeon).", "Together these used 20 vCPU-minutes."]}}